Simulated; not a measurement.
{"formula": "In", "space_group": "P6_3/mmc", "property": "Bader charges", "method": {"name": "r²SCAN, with Bader's analysis of the density", "program": "our DFT code", "known_error": "In our tests on over 100 crystals, our DFT code's and VASP's mean charges of an element differed by 0.01 e in the median, and by about 0.3 e at most, in perchlorates, where our DFT code's match a calculation with all the electrons."}, "notes": ["A Bader charge is not an oxidation state: in a salt it's usually smaller, and in an alloy it also counts how the atoms share the space.", "Our own script averages the atoms' charges, and gives any maximum of the density on a bond between two like atoms of a non-metal or metalloid to those atoms.", "Electrons between the atoms, as in an electride, count as an atom's unless the density has a maximum there."], "structure": {"cell": {"a": 3.315, "c": 11.058}, "sites": [["In", "2a", 0, 0, 0], ["In", "2c", "1/3", "2/3", 0.25]], "relaxed_in": "r²SCAN", "starting_structure": "a calculated one from the Open Quantum Materials Database"}, "values": {"mean_charges_e": {"In": 0.0}, "mean_basin_volumes_Å3": {"In": 26.3}}, "ground_state": {"method": "r²SCAN", "program": "our DFT code", "energy_above_hull_meV_per_atom": 4, "magnetic_order": "none"}, "notes_on_the_results": {"notes": ["The remaining notes are on the crystal's structure and ground state.", "r²SCAN puts another form of this element lower, and its energy above the hull is measured from that."]}, "run_times": {"this_property": ["Our DFT code, r²SCAN single point with Bader charges (4 atoms, 2,400 k-points): 14 s on 4 vCPUs (AMD EPYC)."]}}